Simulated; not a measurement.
{"subject": "Segregation of P in place of W to the coincidence interface of tetragonal WSi2(110) with N-terminated TiN(111)", "series": ["Guests in place of W at the coincidence interface of tetragonal WSi2(110) with N-terminated TiN(111), in which the guest changes", "P in place of W at the interfaces of WSi2 (C11b), in which the other material or the faces that meet changes"], "method": "Plane-wave PAW r²SCAN, at a cutoff of 510 eV, with no spin–orbit coupling, zero-point energy or entropy. The periodic cell has 141 sites and one guest for every 0.71 nm² of the interface, 9.0 Å from its images. Its size is fixed, and its second interface, whose atoms are held, is 14.3 Å away across the WSi2. The learned potential PET-MAD proposed forms at the interface from 41 starts. r²SCAN relaxed 7 of those forms, mostly the likeliest to be lowest. The perfect crystal, in a cell of 81 sites, was searched likewise. Throughout, the perfect crystal included, the guest replaces one W atom. It may prefer another sort of site, which isn't compared here. A guest beside a vacancy wasn't tried, and a large one may lie lower there. Nor was it tried on the sites of the TiN or inside that, where it may lie lower. Relaxations ran to 0.015 eV/Å, looser than the program's default, on 6 k-points with a Gaussian smearing of 0.25 eV. Each energy is a single point on 35 k-points, at a smearing of 0.15 eV, with a search for lower electronic states, extrapolated to no smearing. In those the program solves a few k-points and interpolates to the rest, which isn't its default, and the search's trials take a coarser mesh. The other cells' meshes are about as dense. The other methods are such single points on r²SCAN's lowest structures, scaled to their own volume of WSi2: PBEsol (480 eV, lengths × 0.9988) and RPBE (480 eV, lengths × 1.011). Neighbours are an element's atoms up to 1.25 times as far as its nearest. A segregation energy is a form's energy less that of the guest's lowest form in the perfect crystal, so a negative one means that the interface binds it. The perfect crystal's lowest form was also relaxed in r²SCAN in a cell of 432 sites. That changes its lowest energy by -0.07 eV in r²SCAN, -0.03 eV in PBEsol and -0.03 eV in RPBE, and the segregation energies count from there. Whether the guest would dissolve or precipitate isn't tested.", "known_errors": "In our tests on 6 cases at interfaces, twice the area moved the lowest segregation energy by 0.04 eV on average (8% of the mean size, and at most 0.11 eV), and the change in the work of separation by 0.07 eV on average (8% of the mean size, and at most 0.18 eV). Harder searches on other potentials found a form over 0.05 eV lower, in the bulk or at the interface, in none of 20 random cases, and on the faces in 4 of 20. None of those tests had a compound wire or SiO2. In MoSi2 and WSi2 a defect's energy can converge slowly with the cell's size. So a weak binding's sign may differ at a lower coverage. ", "lab_check": "Too few measurements could be compared to pass or fail our segregation energies at interfaces. Against the only one, a loosely measured enthalpy at Al's interface with Al₂O₃, r²SCAN bound the guest too weakly, by 57% of the measured size.", "clean_interface": {"method": "r²SCAN", "surface_cells_of_wire_and_partner": [4, 9], "angle_between_their_shortest_lattice_vectors_deg": 0.2, "wire_strain_percent": 0, "partner_principal_strains_percent": [1.2, 0.4], "wire_thickness_A": 14.3, "partner_thickness_A": 9.5, "wire_atoms_in_a_full_layer": 12, "wire_atoms_added_at_the_interface": 6, "wires_outer_layers": [{"atoms": 6, "spacing_from_the_partners_first_layer_A": 1.13}, {"atoms": 12, "spacing_from_the_partners_first_layer_A": 3.4}], "pairs_across_the_interface": {"Si-N": {"shortest_A": 1.7, "within_2.18_A": {"pairs_per_nm2": 12.7, "mean_A": 1.81}}, "Si-Ti": {"shortest_A": 2.63, "within_3.25_A": {"pairs_per_nm2": 14.1, "mean_A": 2.88}}, "W-N": {"shortest_A": 2.03, "within_2.8_A": {"pairs_per_nm2": 8.5, "mean_A": 2.15}}, "W-Ti": {"shortest_A": 2.76, "within_3.86_A": {"pairs_per_nm2": 8.5, "mean_A": 2.94}}}, "work_of_separation_J_m2": 3.21, "parted_face": "The faces keep the interface's own arrangement or number of atoms, so they aren't both perfect.", "work_of_adhesion_against_a_perfect_face_J_m2": 2.51, "work_of_parting_one_layer_within_the_wire_J_m2": 4.5, "found_by": "learned potentials' searches over translations and the number of the wire's formula units, with the lowest forms relaxed in r²SCAN. The orientation and termination were chosen, and the interface was kept sharp."}, "in_the_perfect_crystal": [{"form": "in place of W", "r²SCAN": {"site_without_the_guest": {"neighbours": "10 Si at a mean 2.61 Å and 4 W at a mean 3.21 Å", "Voronoi_volume_A3": 13.4}, "guest_off_that_site_A": 0.71, "guest_to_neighbours_A": {"Si": [2.26, 2.26, 2.3, 2.66, 2.66], "W": [2.71, 3.34, 3.34]}, "guest_Voronoi_volume_A3": 13.7, "largest_move_of_the_host_A": 0.16, "guest_Bader_charge_e": -1.43}}], "at_the_interface": [{"form": "off its site, 0.7 Å from the plane, with one W site (the tightest) left empty 2.4 Å away", "such_places_per_nm2": 1.41, "r²SCAN": {"site_without_the_guest": {"neighbours": "3 N at a mean 2.15 Å, 4 Si at a mean 2.63 Å and 3 W at a mean 2.99 Å", "Voronoi_volume_A3": 12.7}, "guest_off_that_site_A": 2.41, "guest_to_neighbours_A": {"Si": [2.16, 2.18, 2.68], "N": [2.47, 3.01], "W": [2.54, 2.83]}, "guest_Voronoi_volume_A3": 15.6, "largest_move_of_the_host_A": 0.45, "guest_Bader_charge_e": -1.26, "segregation_energy_eV": -4.7}}, {"form": "in place of W, 0.5 Å from the plane", "such_places_per_nm2": 1.41, "r²SCAN": {"site_without_the_guest": {"neighbours": "3 N at a mean 2.15 Å, 5 Si at a mean 2.78 Å, 3 W at a mean 3.06 Å and 3 Ti at a mean 2.89 Å", "Voronoi_volume_A3": 12.8}, "guest_off_that_site_A": 0.73, "guest_to_neighbours_A": {"Si": [2.19, 2.3], "W": [2.44, 2.74, 2.88], "N": [2.65, 2.74, 2.75]}, "guest_Voronoi_volume_A3": 15.2, "largest_move_of_the_host_A": 0.8, "guest_Bader_charge_e": -1.03, "segregation_energy_eV": -3.82}}, {"form": "off its site, 0.7 Å from the plane, with one W site left empty 2.0 Å away", "such_places_per_nm2": 1.41, "r²SCAN": {"site_without_the_guest": {"neighbours": "9 Si at a mean 2.54 Å and 2 W at a mean 3.10 Å", "Voronoi_volume_A3": 13.2}, "guest_off_that_site_A": 2.03, "guest_to_neighbours_A": {"Si": [2.21, 2.21, 2.24], "Ti": [2.48], "N": [2.67, 2.79, 3.15]}, "guest_Voronoi_volume_A3": 16.1, "largest_move_of_the_host_A": 0.62, "guest_Bader_charge_e": -1.58, "segregation_energy_eV": -3.28}}, {"form": "in place of W, 1.5 Å from the plane (the roomiest site)", "such_places_per_nm2": 1.41, "r²SCAN": {"site_without_the_guest": {"neighbours": "9 Si at a mean 2.62 Å and 4 W at a mean 3.23 Å", "Voronoi_volume_A3": 14.1}, "guest_off_that_site_A": 0.87, "guest_to_neighbours_A": {"Si": [2.15, 2.28, 2.49], "W": [2.55]}, "guest_Voronoi_volume_A3": 15.4, "largest_move_of_the_host_A": 0.47, "guest_Bader_charge_e": -1.46, "segregation_energy_eV": -1.63}}], "lowest_form": {"segregation_energy_eV": {"r²SCAN": -4.7, "PBEsol": -3.86, "RPBE": -4.0}, "agreement": "The methods agree on the sign. In r²SCAN, PBEsol and RPBE the interface binds the guest. They span 0.84 eV, or 18% of the largest."}, "cohesion": {"method": "The cell is parted between its two materials by 13 Å of vacuum, with a dipole correction, and relaxed. The change in the work of separation is the guest's energy on the faces less that in its lowest form at the interface (Rice and Wang's measure), so a positive one strengthens it and a negative one embrittles it. This is ideal brittle parting, with no plasticity, and it matters only as far as the guest gathers there. r²SCAN relaxed 4 of the potential's forms on the faces. The two materials stay joined at the cell's second interface.", "lab_check": "This sort missed its lab check, of the sign of a guest's effect on adhesion. With the guest in the lowest form that counted on either face, r²SCAN (in some cases r²SCAN+rVV10) had the right sign in 12 of 13 cases where it lowers a measured adhesion, and in 6 of 11 where it raises one (3 of 11 before we found values on oxides' faces unsound, and stopped counting them). With the guest kept on the wire's face those were 9 of 13 and 9 of 11. Most of the measurements are loose, and a bare face can be far more reactive than a real one.", "doubts": ["Some of these results are doubtful; see the notes after them."], "with_the_guest_on_the_face_of_the_wire": {"form": "in place of W, 0.8 Å beneath the outermost plane of the face of WSi2, though open to the vacuum", "r²SCAN": {"site_without_the_guest": {"neighbours": "5 Si at a mean 2.49 Å and 2 W at a mean 2.75 Å"}, "guest_to_neighbours_A": {"Si": [2.28, 2.36], "W": [2.47, 2.85, 3.0]}, "largest_move_of_the_host_A": 2.03, "guest_Bader_charge_e": -0.98, "change_in_work_function_eV": -0.19, "segregation_energy_eV": -8.14}, "change_in_work_of_separation_eV_per_guest": {"r²SCAN": -3.44, "PBEsol": -3.83, "RPBE": -3.29}, "at_this_coverage": {"r²SCAN": {"J_m2": -0.78, "percent_of_the_clean_work": -24.2}}, "agreement": "The methods agree on the sign. In r²SCAN, PBEsol and RPBE it lowers the work of this parting, which may not be the easiest. They span 0.54 eV, or 14% of the largest."}, "with_the_guest_on_the_face_of_the_other_material": "No form there counted, so there's no value, though that parting may be the easier one.", "notes_on_the_results": {"doubts": ["A form that counts on the faces moves three or more of the host's atoms by over 0.6 Å in this narrow cell, so its energy may depend on the coverage. ", "So its faces are metastable, and the value of a guest that disturbs them is unsure by up to about 0.8 eV."]}}, "structure": {"about": "The lowest form at the interface, relaxed in r²SCAN, in Å, from the guest outwards. The interface is normal to z.", "cell": [[9.029, 0.0, 0.0], [4.46, 7.851, 0.0], [0.211, 0.855, 23.809]], "atoms": "P 0.00 0.00 0.00; Si 0.38 -1.53 -1.48; Si 0.14 1.55 -1.52; N 1.09 -0.09 2.21; W -2.02 0.06 -1.55; Si 2.35 0.65 1.12; W 2.49 0.04 -1.35; Si -2.85 -0.54 0.60; N -2.14 -0.19 2.11; Ti -0.55 -1.11 3.03; N -0.54 2.50 2.10; Si 0.70 3.27 1.05; Si -1.96 -2.60 -1.35; N -0.52 -2.91 2.08; Si -2.09 2.64 -1.36; N 2.14 2.34 1.77; Ti 0.83 1.54 3.33; Si 2.57 -2.64 -1.14; Si 2.49 2.63 -1.37; Si -0.88 0.70 -3.71; Si 1.40 -0.61 -3.63; Ti -2.10 1.67 3.03; Ti 2.41 -1.07 3.30; W -0.85 -1.94 -3.66; W 0.26 -3.97 -1.45; N 2.46 -2.76 2.13; N 3.76 -0.05 2.03; W 1.36 2.00 -3.67; N -0.64 0.69 4.39; Si -4.27 -1.24 -1.35; Si -3.14 -0.62 -3.67; N 0.88 -1.89 4.46; Ti -3.67 -1.09 3.16; Ti 1.10 -3.57 3.30; Si -0.90 3.33 -3.62; Si 1.42 -3.24 -3.65; N -3.60 -3.00 2.01; Si 4.77 1.33 -1.40; N 2.42 0.73 4.50; Si 3.62 0.69 -3.62; N -2.09 -1.93 4.37; W -3.16 2.01 -3.68; Ti -2.09 -3.63 3.22; Ti 3.97 1.57 3.25; W -5.08 -1.88 0.99; N 0.89 3.32 4.48; Ti 0.88 -0.19 5.64; N -3.63 0.71 4.38; Si -3.11 -3.23 -3.62; W -4.21 -3.88 -1.37; N -2.11 3.28 4.46; Ti -2.10 -0.17 5.56; Si 4.62 3.76 0.97; Si 0.26 -1.27 -5.92; Si 0.26 1.36 -5.93; Si 3.61 3.30 -3.67; Ti -0.64 2.47 5.65; N 5.31 2.58 2.08; W -2.00 0.04 -5.93; Ti -0.58 -2.81 5.63; W 2.51 0.04 -5.92; Ti 2.39 2.44 5.71; N 3.86 3.30 4.44; Si -1.97 -2.57 -5.93; W -5.38 -1.92 -3.63; Ti 2.45 -2.80 5.68; Si -2.02 2.66 -5.92; Ti 3.90 -0.16 5.69; Si 2.54 -2.57 -5.91; N -0.63 -1.05 6.85; Si 2.49 2.66 -5.94; N -5.07 -1.91 4.48; Ti -5.12 -3.64 3.26; W 0.28 -3.88 -5.92; N 0.86 1.56 6.87; Ti -3.59 -2.80 5.68; N -2.13 1.54 6.84; N 2.40 -1.05 6.88; Si -4.26 -1.27 -5.91; Si 4.76 1.35 -5.92; N -3.60 -1.05 6.87; N 0.92 -3.66 6.86; N -2.09 -3.65 6.88; N 3.89 1.57 6.90; Ti -0.64 0.67 8.09; Ti 5.37 2.45 5.67; W -4.23 -3.88 -5.91; Si -0.88 0.69 -8.21; Si 1.39 -0.61 -8.19; Ti 0.88 -1.93 8.06; W -0.85 -1.91 -8.20; Ti 2.40 0.71 8.10; W 1.38 2.02 -8.18; Ti -2.11 -1.93 8.11; Si -3.10 -0.60 -8.21; Ti 0.87 3.29 8.19; Si -0.87 3.33 -8.17; Ti -3.67 0.70 8.08; Si 1.40 -3.22 -8.20; Si 3.62 0.69 -8.18; W -3.14 2.01 -8.17; Ti -2.18 3.29 8.15; N 0.87 -0.19 9.24; Si -3.10 -3.22 -8.17; N -5.09 -3.66 6.91; N -0.65 2.31 9.14; N -2.11 -0.17 9.31; Ti 3.86 3.28 8.09; Si 3.64 3.33 -8.21; N -0.59 -2.78 9.31; N 2.36 2.46 9.17; N 2.29 -2.74 9.14; Ti -5.12 -1.91 8.23; N 3.91 -0.21 9.16; W -5.37 -1.92 -8.17; N -3.52 -2.75 9.19; Si 0.27 1.34 -10.46; W -1.99 0.04 -10.47; Si 0.25 -1.27 -10.59; W 2.51 0.05 -10.39; W -0.61 -1.03 10.80; Si -2.02 2.66 -10.38; N 5.42 2.45 9.17; Si -1.95 -2.55 -10.53; Si 1.58 0.23 10.91; Si -0.62 1.75 10.88; Si 2.53 -2.54 -10.46; Si 2.50 2.68 -10.45; W 0.29 -3.87 -10.47; Si 1.82 -2.43 10.87; Si -2.86 0.24 10.96; Si -4.23 -1.26 -10.44; Si 4.79 1.37 -10.41; Si -2.99 -2.42 10.93; W 1.67 2.84 11.20; W -4.20 -3.86 -10.39; W -2.96 2.85 11.17; Si 3.88 1.57 11.32; Si -0.68 4.17 11.36; Si 3.85 4.22 10.96; W -5.14 -0.97 11.21"}, "run_times": ["relaxations with the learned potential PET-MAD, which propose the guest's sites, 3 runs (81 to 141 atoms): 84 to 322 s each on 16 vCPUs (AMD EPYC, Intel Xeon).", "r²SCAN relaxation, 25 runs (81 to 141 atoms): 75 to 2,549 s each on 8 vCPUs (AMD EPYC, AMD EPYC 9755, Intel Xeon).", "r²SCAN single point, with a search for lower electronic states, in the DFT code, 4 runs (81 atoms): 194 to 956 s each on 8 vCPUs (AMD EPYC, Intel Xeon).", "PBEsol stresses of the perfect crystal, for its lattice, in the DFT code (3 atoms): 22 s on 16 vCPUs (AMD EPYC).", "PBEsol single point, with a search for lower electronic states, in the DFT code, 4 runs (81 atoms): 87 to 263 s each on 8 vCPUs (AMD EPYC, Intel Xeon).", "RPBE stresses of the perfect crystal, for its lattice, in the DFT code (3 atoms): 25 s on 16 vCPUs (AMD EPYC).", "RPBE single point, with a search for lower electronic states, in the DFT code, 4 runs (81 atoms): 119 to 252 s each on 8 vCPUs (AMD EPYC, Intel Xeon).", "r²SCAN single point, with a search for lower electronic states, in the DFT code (141 atoms): 541 s on 16 vCPUs (AMD EPYC).", "r²SCAN single point, with a search for lower electronic states, in the DFT code, 8 runs (141 to 432 atoms): 36 to 80 s each on one H100.", "PBEsol single point, with a search for lower electronic states, in the DFT code, 5 runs (141 to 432 atoms): 21 to 42 s each on one H100.", "PBEsol single point, with a search for lower electronic states, in the DFT code, 2 runs (141 atoms): 27 to 34 s each on one H200.", "RPBE single point, with a search for lower electronic states, in the DFT code, 5 runs (141 to 432 atoms): 23 to 54 s each on one H100.", "RPBE single point, with a search for lower electronic states, in the DFT code, 2 runs (141 atoms): 31 to 38 s each on one H200.", "r²SCAN single point, with a search for lower electronic states, in the DFT code (141 atoms): 55 s on one H200.", "r²SCAN relaxation (432 atoms): 18 s on one H100."]}